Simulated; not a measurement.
{"defect": "a vacancy of C", "place": "in the electrode's outer plane at interface 1", "stack": "monoclinic HfO₂(001) between TaC(001) electrodes", "series": ["The electrode's outermost C site at interface 1, in a stack of monoclinic HfO₂(001) between TaC(001) electrodes, by what takes it", "A vacancy of C, in a stack of monoclinic HfO₂(001) between TaC(001) electrodes, by its depth"], "model": "The clean cell has 310 atoms and an area of 132 Å², with sides of 11.5 and 11.6 Å. It repeats the electrode and the oxide with no vacuum, so it's a shorted capacitor with two interfaces, whose outer planes of metal are 19.3 Å apart. The electrode is 5 atomic planes of rock-salt TaC(001). It's strained by +1.8% and +0.5% in the plane, to fit the oxide, which has r²SCAN's lattice. The oxide has its exact formula, with no further oxygen for the electrode. From interface 1 to 2, its planes of 10 cations have 13, 17, 20, 20, 20, 18 and 12 O atoms before, between and after them. The electrode has drawn O outwards, so that the oxide's outer layers are rebuilt and have O vacancies of their own. The learned potential PET-MAD annealed its faces from 2200 K, with springs that kept the electrode whole and the layers from mixing. r²SCAN took the lowest of 2 such stacks, tried 14 local disturbances on it (none of the last round lowered it by over 0.06 eV), and relaxed its atoms and period. It is one model, and a real interface has many structures. ", "method": "Plane-wave PAW DFT, with waves that fade out about a cutoff of 510 eV and end at 561, a shifted 2×2×1 k-mesh and 0.2 eV of Gaussian smearing, extrapolated to none. The meta-GGA r²SCAN relaxed all the atoms. The screened hybrid HSE06, the meta-GGA LAK and the GGA PBEsol are single points on its structures. Each functional's last run had a search for lower electronic states, and a free spin unless a note says otherwise. A hybrid gives the oxide the widest gap of these, and is the least suited to the metal. The learned potential PET-MAD relaxed 16 starts at this site. r²SCAN relaxed 1 of the resulting forms. Before r²SCAN's lowest form was chosen, another learned potential relaxed 64 distortions of the best so far, which gave no new form to try. The lattice is the clean stack's. Every formation energy includes r²SCAN's step to a 4×4×1 mesh, which is −0.00 eV. The oxide's band edges are its bulk's in the same functional, lined up by the potential at its inner atoms. The cell is neutral, so any charge on the defect comes from the electrodes, whose Fermi level sets it. Every value is for this cell's 7.5 × 10¹³ defects per cm², with no correction to a lone defect. Inside the oxide that density favours smaller charges, lowers a positive defect's levels and raises a negative one's. No value has vibrations or temperature.", "known_errors": "Against 10 measured barriers for electrons, in stacks with stoichiometric interfaces, HSE06 was 1.34 eV off on average (42% of their size), mostly too low. That failed our check, as it did no better between like cases than predicting no change. Against 8 measured barriers for electrons, in stacks with oxidised interfaces, HSE06 was 0.80 eV off on average (25% of their size), mostly too low. That failed our check, as it did no better between like cases than predicting no change. A defect's shift of the barrier had the measured sign in 9 of 9 cases in HSE06, as a median over sites, though 7 of those medians were under 0.1 eV. No formation energy or size of a shift was checked. Where this model's barriers differ from a real gate's, a defect inside the oxide can take another charge there, and its energy differs by about its charge times that. In r²SCAN, doubling the cell's area (at one k-point) lowered the formation energies of charged defects inside the oxide by 0.07 to 0.21 eV in HfO₂ (four cases, averaging 3.5% of their mean size) and by 0.4 to 0.5 eV in SiO₂ (three, 23%). It moved two in amorphous Al₂O₃ by −0.1 and +0.7 eV, the second of which had rebuilt the small cell's glass, and two at an interface by up to 0.06 eV. A harder search, from other random starts, agreed within 0.02 eV in 22 of 23 sampled cases, and lowered one O vacancy in a glass by 1.4 eV (23%). Both used only PET-MAD. Further starts from another learned potential lowered 5 of 50 cases by over 0.1 eV, by a median of 0.4 eV (19%) and up to 4.8, and the method says whether this case had those. No search annealed, so a lower form can still be missed, above all in a glass.", "conventions": "A formation energy exchanges atoms with graphite. A solid element has its r²SCAN structure and no spin. Edges and peaks count from the Fermi level, and the near atoms' places from the defect, with z rising through the oxide from interface 1 to 2. The barrier runs from the Fermi level to the oxide's conduction edge. The bands' shift fades towards a far electrode because the two are shorted. The barrier's shift follows that of the bands back to the nearer interface, and a positive one raises the electrode's effective work function.", "the_site_in_the_clean_stack_in_r²SCAN": [{"atom": "C107", "bonds_angstrom": ["Ta 2.23", "Hf 2.24", "Ta 2.30", "Ta 2.30", "Ta 2.33", "Ta 2.47"], "bader_charge": -2.01}], "relaxed_structure": {"r²SCAN": {"bonds_angstrom": {"Ta87": {"C55": 2.14, "C79": 2.23, "C83": 2.25, "C84": 2.28, "C80": 2.28}, "Hf143": {"O158": 1.97, "O153": 2.04, "O134": 2.09, "O137": 2.12, "O164": 2.33}, "Ta110": {"C120": 2.14, "C80": 2.17, "C105": 2.24, "O158": 2.29, "C108": 2.32}, "Ta109": {"C115": 2.14, "C79": 2.18, "O137": 2.2, "C105": 2.21, "C106": 2.32}, "Ta118": {"C114": 2.13, "C84": 2.15, "C108": 2.18, "O134": 2.2, "C113": 2.34}, "Ta117": {"C112": 2.06, "O138": 2.09, "C83": 2.19, "C113": 2.23, "C106": 2.24}}, "distances_across_the_vacancy_angstrom": {"Hf143–Ta110": {"now": 3.07, "clean": 3.01}, "Ta87–Ta118": {"now": 3.26, "clean": 3.1}, "Ta87–Ta109": {"now": 3.28, "clean": 3.12}, "Ta87–Ta110": {"now": 3.3, "clean": 3.13}, "Ta87–Ta117": {"now": 3.31, "clean": 3.18}, "Ta110–Ta109": {"now": 3.3, "clean": 3.21}}, "largest_move_of_a_host_atom_angstrom": {"within 5 Å": 0.18, "beyond": 0.17}, "near_atoms_angstrom": {"Ta109": [2.3, 0.47, -0.12], "Ta110": [-0.44, 2.31, -0.14], "Ta87": [-0.03, -0.1, -2.36], "Hf143": [0.09, 0.54, 2.3], "Ta118": [-2.41, -0.5, -0.16], "Ta117": [0.36, -2.52, -0.13], "O134": [-1.68, -0.5, 1.92], "C106": [2.47, -1.83, 0.07], "O137": [2.2, 0.66, 2.07], "C108": [-2.67, 1.66, -0.04], "C79": [2.15, 0.37, -2.29], "C105": [1.78, 2.62, -0.04], "O138": [0.31, -2.48, 1.96], "C80": [2.14, -2.31], "C84": [-2.27, -0.53, -2.3], "O158": [-0.41, 2.44, 2.14], "C83": [0.36, -2.31, -2.32], "C113": [-1.85, -2.76, 0.03], "O153": [0.96, -0.74, 3.63], "C115": [4.4, 0.82, -0.11], "C120": [-0.91, 4.4, -0.03], "C55": [-0.05, -0.09, -4.5], "O164": [-1.04, 0.83, 4.32], "C114": [-4.48, -0.98, -0.15], "C112": [0.77, -4.53, -0.15]}}}, "electrons": {"HSE06": {"bader_charges": {"Ta87": 1.71, "Hf143": 2.37, "Ta110": 1.6, "Ta109": 1.76, "Ta118": 1.9, "Ta117": 1.91}, "their_changes_from_the_clean_stack": {"Ta87": -0.28, "Hf143": -0.17, "Ta110": -0.41, "Ta109": -0.33, "Ta118": -0.22, "Ta117": -0.24}, "spin_on_the_near_atoms_muB": 0.0, "shift_of_the_oxide's_bands_eV_by_distance_from_that_interface": {"5 Å": -0.1, "7 Å": -0.1, "10 Å": -0.08, "13 Å": -0.06, "15 Å": -0.04}}, "LAK": {"bader_charges": {"Ta87": 1.84, "Hf143": 2.35, "Ta110": 1.72, "Ta109": 1.89, "Ta118": 2.02, "Ta117": 2.04}, "their_changes_from_the_clean_stack": {"Ta87": -0.29, "Hf143": -0.21, "Ta110": -0.43, "Ta109": -0.34, "Ta118": -0.22, "Ta117": -0.23}, "spin_on_the_near_atoms_muB": 0.0, "shift_of_the_oxide's_bands_eV_by_distance_from_that_interface": {"5 Å": -0.08, "7 Å": -0.08, "10 Å": -0.07, "13 Å": -0.05, "15 Å": -0.04}}, "r²SCAN": {"bader_charges": {"Ta87": 1.69, "Hf143": 2.32, "Ta110": 1.59, "Ta109": 1.75, "Ta118": 1.88, "Ta117": 1.89}, "their_changes_from_the_clean_stack": {"Ta87": -0.28, "Hf143": -0.18, "Ta110": -0.4, "Ta109": -0.33, "Ta118": -0.21, "Ta117": -0.23}, "spin_on_the_near_atoms_muB": 0.0, "shift_of_the_oxide's_bands_eV_by_distance_from_that_interface": {"5 Å": -0.08, "7 Å": -0.08, "10 Å": -0.07, "13 Å": -0.05, "15 Å": -0.03}}, "PBEsol": {"bader_charges": {"Ta87": 1.57, "Hf143": 2.23, "Ta110": 1.49, "Ta109": 1.62, "Ta118": 1.75, "Ta117": 1.75}, "their_changes_from_the_clean_stack": {"Ta87": -0.26, "Hf143": -0.15, "Ta110": -0.36, "Ta109": -0.3, "Ta118": -0.2, "Ta117": -0.22}, "spin_on_the_near_atoms_muB": 0.0, "shift_of_the_oxide's_bands_eV_by_distance_from_that_interface": {"5 Å": -0.08, "7 Å": -0.08, "10 Å": -0.06, "13 Å": -0.04, "15 Å": -0.03}}}, "run_times": ["search of the defect's forms with the learned potential PET-MAD (309 atoms): 233 s on 16 vCPUs (AMD EPYC).", "relaxation with r²SCAN, 2 runs (309 to 310 atoms): 148 to 469 s each on 32 vCPUs (AMD EPYC).", "single point with r²SCAN, 4 runs (309 to 310 atoms): 524 to 1,421 s each on 32 vCPUs (AMD EPYC, Intel Xeon).", "relaxations with a learned potential, and not DFT (309 atoms): 14 s on one shared H100.", "single point with HSE06, 2 runs (309 to 310 atoms): 289 to 305 s each on one H200.", "single point with LAK, 2 runs (309 to 310 atoms): 1,358 to 1,456 s each on 32 vCPUs (AMD EPYC, Intel Xeon).", "single point with PBEsol, 2 runs (309 to 310 atoms): 827 to 994 s each on 32 vCPUs (AMD EPYC)."]}